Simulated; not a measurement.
{"title": "Y dissolved in ZrSi₂", "series": ["Guests in ZrSi₂, on the Si site", "Guests in ZrSi₂, on the Zr site", "Y in silicides, on a metal's site", "Y in silicides, on a non-metal's site"], "method": "Plane-wave PAW DFT in our DFT code, in a neutral periodic cell of the ideal crystal, of fixed size, at 0 K, with no zero-point energy or spin–orbit coupling. The learned potential PET-MAD-S 1.6 proposed starting structures, and gives none of the values. r²SCAN relaxed them with quicker settings: a 2×2×2 k-mesh, a smearing of 0.2 eV, coarser grids, larger cores for a host's late metals, and plane waves that fade out around 390 eV. r²SCAN's energies are single points at those structures, on a 5×5×5 mesh (interpolated from a coarser one) with that cutoff at 390 eV and a search for lower electronic and magnetic states, and are extrapolated from a smearing of 0.1 eV to none. PBEsol, RPBE and optB86b-vdW gave single points on the coarse mesh, with spin only where r²SCAN has moments and with those structures stretched to each one's own lattice, and take r²SCAN's correction for the mesh.", "definitions": "A solution energy is that of putting one guest atom in the crystal, and is positive where that costs energy. The guest comes from hexagonal close-packed Y. A removed host atom goes to a reservoir at either of two limits. Each is where the host meets that pure element (hexagonal close-packed Zr; diamond-cubic Si) or, if that comes first, where the other element's vacancies cost nothing. Each method has its own limits, which are named as in r²SCAN. These are outer bounds, which ignore antisites, the host's other compounds and any that the guest would form. A relaxation volume is by how much the defect would swell the crystal at a fixed shape (which the bulk modulus also assumes), from the cell's pressure. The strain energy is roughly what that swelling would take off the solution energy, and hasn't been taken off. A route's highest saddle includes the making of any vacancy, and so is its activation energy in equilibrium, along its easiest direction. Routes and sites that aren't listed aren't compared, and may be lower.", "known_errors": "These solution energies haven't been checked against measurements. In compounds, activation energies were on average 51% off the measured ones, and 9 of 10 were too high. That misses our mark for the values. In tests, a final mesh 1.6 times as dense moved 9 solution energies by 0.03 eV on average (0.9% of their size, and 0.06 eV at most). Cells of twice the size moved 15 solution energies by 0.05 eV on average (1.4% of their size, and 0.19 eV at most). VASP in our DFT code's place moved 9 solution energies by 0.01 eV on average (0.3% of their size, and 0.03 eV at most).", "host": {"name": "ZrSi₂", "structure": "ZrSi₂ type (C49)", "space_group": "Cmcm (63)", "r²SCAN lattice constants, Å": [3.688, 14.868, 3.666], "r²SCAN bulk modulus, GPa": 133, "supercell": "120 sites, at least 13.93 Å from their images", "formation energy, eV per atom": {"r²SCAN": -0.66, "PBEsol": -0.76, "RPBE": -0.63, "optB86b-vdW": -0.67}, "r²SCAN mean Bader charges, e": {"Zr": 1.44, "Si": -0.72}, "r²SCAN chemical potentials, in eV from the pure elements'": {"Zr-rich (where Si vacancies cost nothing)": {"Zr": -0.4, "Si": -0.79}, "Si-rich": {"Zr": -1.99, "Si": 0.0}}}, "sites": {"on the Zr site": {"solution energy, eV": {"against pure Zr": {"r²SCAN": 0.46, "PBEsol": 0.51, "RPBE": 0.49, "optB86b-vdW": 0.38}, "Zr-rich (where Si vacancies cost nothing)": {"r²SCAN": 0.05, "PBEsol": 0.51, "RPBE": 0.26, "optB86b-vdW": 0.38}, "Si-rich": {"r²SCAN": -1.53, "PBEsol": -1.77, "RPBE": -1.4, "optB86b-vdW": -1.63}}, "agreement": "r²SCAN, PBEsol, RPBE and optB86b-vdW put its value against pure Zr from 0.38 to 0.51 eV, a spread of 28% of r²SCAN's value.", "in r²SCAN": {"guest's nearest atoms' distances, Å": {"Si": [2.77, 2.77, 2.77, 2.77, 2.88, 2.88, 2.88, 2.88, 2.99, 3.0]}, "guest's Bader charge, e": 1.47, "guest's Bader volume, Å³": 13.7, "guest's moment, μB": 0.0, "relaxation volume, Å³": 7.6, "those distances in the perfect crystal, Å": {"Si": [2.72, 2.72, 2.72, 2.72, 2.82, 2.82, 2.82, 2.82, 2.98, 2.98]}, "guest's distance from the site, Å": 0.02, "largest move of a host atom, Å": 0.07, "strain energy of the fixed cell, eV": 0.01, "atoms around the guest (x y z from it, Å)": "Si 1.88 0.83 -1.86; Si 1.88 0.83 1.86; Si -1.88 0.83 -1.86; Si -1.88 0.83 1.86; Si 1.87 -2.19 0.00; Si -1.87 -2.20 0.00; Si 0.00 -2.21 1.85; Si 0.00 -2.21 -1.86; Si 1.87 2.34 0.00; Si -1.87 2.34 0.00"}}, "on the Si site": {"solution energy, eV": {"against pure Si": {"r²SCAN": 1.96, "PBEsol": 2.05, "RPBE": 1.97, "optB86b-vdW": 1.85}, "Zr-rich (where Si vacancies cost nothing)": {"r²SCAN": 1.17, "PBEsol": 0.91, "RPBE": 1.14, "optB86b-vdW": 0.84}, "Si-rich": {"r²SCAN": 1.96, "PBEsol": 2.05, "RPBE": 1.97, "optB86b-vdW": 1.85}}, "agreement": "r²SCAN, PBEsol, RPBE and optB86b-vdW put its value against pure Si from 1.85 to 2.05 eV, a spread of 10% of r²SCAN's value.", "in r²SCAN": {"guest's nearest atoms' distances, Å": {"Si": [2.84, 2.84, 2.84, 2.84, 2.84, 2.84], "Zr": [2.85, 2.85, 2.85, 2.85, 3.67, 3.67]}, "guest's Bader charge, e": 1.16, "guest's Bader volume, Å³": 14.3, "guest's moment, μB": 0.0, "relaxation volume, Å³": 17.4, "those distances in the perfect crystal, Å": {"Si": [2.39, 2.39], "Zr": [2.72, 2.72, 2.72, 2.72, 2.98, 2.98]}, "guest's distance from the site, Å": 0.87, "largest move of a host atom, Å": 0.26, "strain energy of the fixed cell, eV": 0.06, "atoms around the guest (x y z from it, Å)": "Si -1.95 -2.05 0.00; Si 1.95 -2.05 0.00; Si 0.00 2.21 -1.78; Si 0.00 2.21 1.78; Si 0.00 -2.06 1.97; Si 0.00 -2.06 -1.97; Zr 1.99 0.08 2.04; Zr -1.99 0.08 2.04; Zr 1.99 0.08 -2.04; Zr -1.99 0.08 -2.04", "each Wyckoff site's energy over the lowest, with the quicker settings, eV": [["4c", 0.0], ["4c", 0.25]]}}}, "compared": {"Zr-rich (where Si vacancies cost nothing)": {"lowest of these sites": {"r²SCAN": "Zr site", "PBEsol": "Zr site", "RPBE": "Zr site", "optB86b-vdW": "Zr site"}, "each route's highest saddle over the guest on its lowest site, eV": {"by Zr vacancies": {"r²SCAN": 8.15, "PBEsol": 8.84, "RPBE": 7.83, "optB86b-vdW": 8.61}}}, "Si-rich": {"lowest of these sites": {"r²SCAN": "Zr site", "PBEsol": "Zr site", "RPBE": "Zr site", "optB86b-vdW": "Zr site"}, "each route's highest saddle over the guest on its lowest site, eV": {"by Zr vacancies": {"r²SCAN": 6.56, "PBEsol": 6.56, "RPBE": 6.17, "optB86b-vdW": 6.6}}}}, "run_times": ["r²SCAN relaxation of the perfect supercell, in our DFT code (120 atoms): 83 s on 16 vCPUs (AMD EPYC).", "r²SCAN single points at the full cutoff, on the fine mesh with a search for lower electronic states, and on the coarse mesh, in our DFT code, 3 runs (120 atoms): 25 to 34 s each on one H100.", "single points in PBEsol, RPBE, optB86b-vdW, in our DFT code, 3 runs (120 atoms): 9 to 10 s each on one H100.", "relaxations of a reference crystal or molecule in each functional, in our DFT code, 8 runs (2 to 8 atoms): 5 to 55 s each on 8 vCPUs (AMD EPYC, Intel Xeon).", "a search for single sites' forms with the learned potential PET-MAD-S 1.6, which only proposes structures, 2 runs (120 atoms): 66 to 142 s each on 4 vCPUs (AMD EPYC).", "r²SCAN relaxations of one site, in our DFT code, 2 runs (120 atoms): 63 to 215 s each on 8 vCPUs (AMD EPYC 9755)."]}